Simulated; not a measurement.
{"formula": "Ni3Si", "space_group": "Pm-3m", "property": "the elastic constants, and the bulk, shear and Young's moduli", "method": {"name": "small strains, starting from the crystal as relaxed in r²SCAN+D4", "program": "our DFT code", "run_in": "r²SCAN+D4", "as_run": ["Our DFT code strained the relaxed crystal, in r²SCAN+D4."], "in_general": "The cell is strained slightly along each independent direction, its atoms are relaxed, and the elastic constants are read from the stresses, in the ground state's own method and magnetic order. The moduli are Hill's means for a dense polycrystal at 0 K. They say how a perfect crystal gives at first, and nothing of when it yields or breaks. Our DFT code, VASP or ABINIT gives the forces and stresses, and our own scripts fit the constants to them. Outside our DFT code they also relax the atoms, and they correct VASP's stress for its cutoff."}, "notes": ["Our DFT code strained the relaxed crystal, in r²SCAN+D4."], "values": {"bulk_modulus_in_GPa": 248, "shear_modulus_in_GPa": 121, "Young's_modulus_in_GPa": 312}, "structure": {"cell": {"a": 3.454}, "sites": [["Ni", "3c", 0, 0.5, 0.5], ["Si", "1a", 0, 0, 0]], "relaxed_in": "r²SCAN+D4", "starting_structure": "a calculated one from the Materials Project"}, "notes_on_the_results": {"notes": ["Elastic constants in GPa (atoms relaxed under strains of about 2%): C₁₁ = 359, C₁₂ = 193, C₄₄ = 156.", "A polycrystal, by Hill's mean: bulk modulus 248 GPa, shear modulus 121 GPa, Young's modulus 312 GPa, Poisson's ratio 0.29.", "A scan of these strained cells with the program dftd4 found no sharp step in D4."]}, "run_times": {"this_calculation": ["Our DFT code, r²SCAN+D4 relaxation in a fixed cell for the elastic constants, 3 runs (4 atoms, 21×21×21 k-mesh, 1 step): 9 to 29 s each on 16 vCPUs, summing to 53 s.", "dftd4, D4 dispersion coefficients under strain (4 atoms): 1 s on 4 vCPUs (AMD EPYC).", "Together these used 14 vCPU-minutes."]}}